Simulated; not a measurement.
{"material": "Hf0.5Zr0.5O2 with Ce on 12.5% of the cation sites, as a (111) film at -2% biaxial strain", "series": ["Hf0.5Zr0.5O2 with n Ce on cation sites, in a cell of 32 formula units, as a (111) film at -2% strain: the number n changes", "Hf0.5Zr0.5O2 with 4 X on cation sites, in a cell of 32 formula units, as a (111) film at -2% strain: the element X changes", "Hf0.5Zr0.5O2 with 4 Ce on cation sites, in a cell of 32 formula units, as a (111) film: the strain changes", "Fluorite oxides with 4 Ce on cation sites, in a cell of 32 formula units, as a (111) film at -2% strain: the host changes"], "method": "Plane-wave PAW DFT in our DFT code, with static nuclei, in a neutral periodic cell of 32 formula units, Hf14Zr14Ce4O64. Structures were searched with the learned potential PET-MAD, which also proposed the steps, and relaxed on r²SCAN+rVV10's forces at the k-point (¼, ¼, ¼). Values in r²SCAN, PBEsol and LDA are each relaxed again in that functional, on its own lattice, and HSE06's are single points on the r²SCAN+rVV10 structures. Energies, gaps and charges are taken on four k-points that include Γ, after a search for lower electronic states, which also tries spin in the main method, and in the others if the gap is narrow. A gap is between the last filled and the first empty level there, a defect's included. The smooth cutoff is centred at 570 eV, or 510 eV in HSE06. The film is a bulk cell with no surfaces, whose plane is held at this strain from the same composition's stress-free polar phase (positive is tensile). It can stretch and shear out of that plane. The polar phase's long axis is a, its polar and spacer layers alternate along b, and its polar axis is c. Space groups are those of the pure oxides. Each phase was tested for a plateau by relaxing its atoms further, towards 0.001 eV/Å, and then its cell if they moved, and any fall of over 0.5 meV per formula unit was kept. The cations are in one fixed quasi-random arrangement. Coordinations are Hoppe's effective ones, with their weighted bond lengths. The search for the tetragonal phase leans against forms in which Hf and Zr lose their eighth bond, and of two searches for a sevenfold phase, one that keeps it whole is preferred to one that half collapses. Each rival phase is clamped to the same plane, in the lowest of the orientations that fit it best. The polar phase has the film's named orientation, and is listed again in its own lowest one, which is the fair match for its rivals. Lattices are in the first one's axes. The orientations that are tried follow the pure phase's shape and symmetry, so with dopants or vacancies an untried one can lie lower. The other methods keep the main one's orientations, which needn't be their lowest, as the functionals differ in how far they favour a denser one. A phase that wasn't found may last in an orientation that fits less well. Two cells' levels are lined up by the mean electrostatic potential at their O atoms. There is no vibrational, surface or interface energy.", "known_errors": ["The checks against measurements give mean differences, for r²SCAN+rVV10 unless another method is named. Our marks were set beforehand. A value's is in brackets, and changes between compositions or stresses have to be within 50% of their size, with 80% going the right way.", "The polar phase's lattice constants, against measured ones of HfO2 with Ce, Y or Zr and of ZrO2: 0.6% off on 16 values (mark 1%). This met our marks.", "The HSE06 gap, against a film of Hf0.5Zr0.5O2: 6% too high on 1 value (mark 10%). This met our marks.", "The tetragonal phase's energy over the monoclinic's at 0 K, against the heats of that change in hot HfO2 and ZrO2: 28% too high on 2 values (mark 30%); the change is 98% off. This missed our marks.", "Whether the dopants with which one lab found a high remanent polarisation (Y, La, Sr, Ba, Nd, Sm and Er) favour polar over monoclinic HfO2, at 6.25%, more than those with a low one (Al, Ga, In, Mg, Co and Ni): 42 of 42 pairs go the right way. This met our marks. The order within either group wasn't tested.", "Which way HfO2's phases move with more Y, Sr, Ba, Mg or Ce, against experiment: 5 of 6 go the right way. This met our marks. The wrong one is Mg's.", "Other dopants weren't checked, nor the effects of vacancies or strain.", "VASP's r²SCAN+rVV10 differs by 6% on 23 energies (of 36 meV per formula unit on average).", "In undoped crystals, on 33 energies (of 47 meV per formula unit on average), the differences from the RPA are 6% for r²SCAN+rVV10, 33% for r²SCAN, 13% for PBEsol, 35% for LDA and 50% for HSE06.", "A doped cell's stress-free phases are searched twice, the second time harder. So a lower form may remain.", "Another quasi-random arrangement of the dopants changed 84 energies between phases by 24% on average, and 28 meV per formula unit at most."], "doubts": ["Some of these results are doubtful; see the notes after them."], "energy_over_the_polar_phase_meV_per_formula_unit": {"antipolar orthorhombic (Pbca)": {"r²SCAN+rVV10": -11.9, "r²SCAN": -8.1, "PBEsol": -8.3, "LDA": -9.4, "HSE06": -6.1, "methods_agree_on_the_sign": "yes"}, "tetragonal (P4₂/nmc)": {"r²SCAN+rVV10": 9.6, "r²SCAN": 9.2, "PBEsol": 5.3, "LDA": -8.1, "HSE06": 7.0, "methods_agree_on_the_sign": "no"}, "best-oriented polar": {"r²SCAN+rVV10": -0.3, "r²SCAN": -0.4, "PBEsol": -0.3, "LDA": -0.3, "HSE06": -0.4, "methods_agree_on_the_sign": "too close to tell"}}, "lowest_of_these": {"r²SCAN+rVV10": "antipolar", "r²SCAN": "antipolar", "PBEsol": "antipolar", "LDA": "antipolar or tetragonal (within 2 meV)", "HSE06": "antipolar"}, "changes": {"from": "Hf0.5Zr0.5O2 with Ce on 12.5% of the cation sites, as a (111) film at 0% biaxial strain", "the antipolar orthorhombic (Pbca) phase's energy over that of the polar phase in the film's named orientation, in meV per formula unit": {"r²SCAN+rVV10": -5.8, "r²SCAN": -5.8, "PBEsol": -5.0, "LDA": -4.5, "HSE06": -5.9, "methods_agree_on_the_sign": "yes"}, "the tetragonal (P4₂/nmc) phase's energy over that of the polar phase in the film's named orientation, in meV per formula unit": {"r²SCAN+rVV10": -20.6, "r²SCAN": -23.1, "PBEsol": -20.4, "LDA": -20.3, "HSE06": -27.0, "methods_agree_on_the_sign": "yes", "note": "In the other case the tetragonal cell has lost many of its eighth bonds."}, "the best-oriented polar phase's energy over that of the polar phase in the film's named orientation, in meV per formula unit": {"r²SCAN+rVV10": -0.3, "r²SCAN": -0.4, "PBEsol": -0.3, "LDA": -0.3, "HSE06": -0.4, "methods_agree_on_the_sign": "too close to tell"}, "the polar phase's gap, in eV": {"r²SCAN+rVV10": 0.1, "r²SCAN": 0.1, "PBEsol": 0.09, "LDA": 0.09, "HSE06": 0.12, "methods_agree_on_the_sign": "yes"}, "the polar phase's last filled and first empty levels, in eV": {"HSE06": [0.01, 0.13]}}, "phases": {"polar orthorhombic (Pca2₁)": {"search": "PET-MAD relaxed 17 starts, of which 17 kept this phase, and r²SCAN+rVV10 refined 1.", "r²SCAN+rVV10": {"a_b_c_A": [5.235, 5.065, 5.104], "angles_deg": [88.2, 88.5, 88.6], "volume_per_cation_site_A3": 33.8, "by_element": {"Ce": {"coordination": 6.8, "bond_A": 2.26, "bader_charge_e": 2.41}, "Hf": {"coordination": 6.7, "bond_A": 2.123, "bader_charge_e": 2.73}, "Zr": {"coordination": 6.7, "bond_A": 2.136, "bader_charge_e": 2.69}, "O": {"coordination": 3.4, "bond_A": 2.14, "bader_charge_e": -1.33}}, "mean_anion_shifts_from_fluorite_A": {"tetragonal_along_a": 0.334, "polar_along_c": 0.271, "antipolar_along_c": 0.268}, "mean_stress_in_the_plane_GPa": -7.4, "rms_shift_from_the_pure_phase_A": 0.11}, "r²SCAN": {"a_b_c_A": [5.252, 5.077, 5.119], "angles_deg": [88.2, 88.5, 88.6]}, "PBEsol": {"a_b_c_A": [5.224, 5.06, 5.099], "angles_deg": [88.2, 88.5, 88.6]}, "LDA": {"a_b_c_A": [5.176, 5.024, 5.06], "angles_deg": [88.2, 88.5, 88.6]}, "gap_eV": {"r²SCAN+rVV10": 2.39, "r²SCAN": 2.35, "PBEsol": 2.1, "LDA": 2.16, "HSE06": 3.98}}, "monoclinic (P2₁/c)": {"search": "PET-MAD relaxed 2 starts, of which 0 kept this phase, and r²SCAN+rVV10 refined 1.", "not_found": "In r²SCAN+rVV10 it relaxed to a structure nearer to the tetragonal phase. It ended 0.27 Å rms from the pure tetragonal phase, with 0 atoms over 0.7 Å from its sites, and 46% of the way to the monoclinic phase. That end lies at +11.7 meV per formula unit from the polar phase."}, "antipolar orthorhombic (Pbca)": {"search": "PET-MAD relaxed 20 starts, of which 20 kept this phase, and r²SCAN+rVV10 refined 2.", "r²SCAN+rVV10": {"a_b_c_A": [5.235, 5.046, 5.094], "angles_deg": [88.6, 88.6, 88.8], "volume_per_cation_site_A3": 33.61, "by_element": {"Ce": {"coordination": 6.8, "bond_A": 2.256, "bader_charge_e": 2.41}, "Hf": {"coordination": 6.8, "bond_A": 2.127, "bader_charge_e": 2.73}, "Zr": {"coordination": 6.8, "bond_A": 2.14, "bader_charge_e": 2.69}, "O": {"coordination": 3.4, "bond_A": 2.143, "bader_charge_e": -1.33}}, "mean_stress_in_the_plane_GPa": -6.9}, "r²SCAN": {"a_b_c_A": [5.248, 5.059, 5.109], "angles_deg": [88.5, 88.6, 88.8]}, "PBEsol": {"a_b_c_A": [5.225, 5.041, 5.088], "angles_deg": [88.5, 88.6, 88.8]}, "LDA": {"a_b_c_A": [5.182, 5.004, 5.048], "angles_deg": [88.5, 88.6, 88.8]}, "gap_eV": {"r²SCAN+rVV10": 2.5, "r²SCAN": 2.45, "PBEsol": 2.21, "LDA": 2.27, "HSE06": 4.09}, "last_filled_and_first_empty_levels'_shifts_from_the_polar_phase_eV": {"HSE06": [-0.12, -0.02]}}, "tetragonal (P4₂/nmc)": {"search": "PET-MAD relaxed 19 starts, of which 17 kept this phase, and r²SCAN+rVV10 refined 2.", "r²SCAN+rVV10": {"a_b_c_A": [5.246, 5.115, 5.122], "angles_deg": [87.5, 88.2, 88.0], "volume_per_cation_site_A3": 34.29, "by_element": {"Ce": {"coordination": 7.4, "bond_A": 2.292, "bader_charge_e": 2.42}, "Hf": {"coordination": 6.4, "bond_A": 2.127, "bader_charge_e": 2.73}, "Zr": {"coordination": 6.5, "bond_A": 2.147, "bader_charge_e": 2.69}, "O": {"coordination": 3.3, "bond_A": 2.153, "bader_charge_e": -1.34}}, "mean_stress_in_the_plane_GPa": -1.6, "rms_shift_from_the_pure_phase_A": 0.17, "share_of_Hf_and_Zr_with_eight_bonds_of_those_that_vacancies_allow": 0.61}, "r²SCAN": {"a_b_c_A": [5.3, 5.145, 5.155], "angles_deg": [87.1, 87.6, 87.4]}, "PBEsol": {"a_b_c_A": [5.24, 5.113, 5.122], "angles_deg": [87.4, 88.1, 87.9]}, "LDA": {"a_b_c_A": [5.125, 5.043, 5.056], "angles_deg": [88.0, 89.1, 89.0]}, "gap_eV": {"r²SCAN+rVV10": 2.54, "r²SCAN": 2.42, "PBEsol": 2.23, "LDA": 2.39, "HSE06": 4.04}, "last_filled_and_first_empty_levels'_shifts_from_the_polar_phase_eV": {"HSE06": [-0.15, -0.09]}}, "best-oriented polar": {"search": "PET-MAD relaxed 21 starts, of which 21 kept this phase, and r²SCAN+rVV10 refined 2.", "r²SCAN+rVV10": {"a_b_c_A": [5.236, 5.096, 5.073], "angles_deg": [88.2, 88.8, 88.3], "volume_per_cation_site_A3": 33.81, "by_element": {"Ce": {"coordination": 6.8, "bond_A": 2.26, "bader_charge_e": 2.41}, "Hf": {"coordination": 6.7, "bond_A": 2.123, "bader_charge_e": 2.73}, "Zr": {"coordination": 6.7, "bond_A": 2.136, "bader_charge_e": 2.69}, "O": {"coordination": 3.4, "bond_A": 2.14, "bader_charge_e": -1.33}}, "mean_stress_in_the_plane_GPa": -7.3}, "r²SCAN": {"a_b_c_A": [5.253, 5.112, 5.086], "angles_deg": [88.2, 88.8, 88.2]}, "PBEsol": {"a_b_c_A": [5.225, 5.092, 5.068], "angles_deg": [88.2, 88.8, 88.2]}, "LDA": {"a_b_c_A": [5.177, 5.054, 5.031], "angles_deg": [88.2, 88.8, 88.3]}, "gap_eV": {"r²SCAN+rVV10": 2.39, "r²SCAN": 2.34, "PBEsol": 2.1, "LDA": 2.16, "HSE06": 3.98}, "last_filled_and_first_empty_levels'_shifts_from_the_polar_phase_eV": {"HSE06": [0.0, 0.0]}}, "non-polar orthorhombic (Pbcn)": {"not_found": "It wasn't found without stress, so it wasn't tried as a film."}}, "r²SCAN+rVV10_structure_of_the_polar_phase": {"cell_A": [[10.468, 0.146, 0.165], [0.103, 10.128, 0.165], [0.103, 0.146, 10.206]], "fractional_positions": {"Ce": "0.0090 0.9982 0.0062; 0.2431 0.5016 0.2569; 0.5079 0.4994 0.5083; 0.4907 0.7530 0.7559", "Hf": "0.0135 0.0081 0.4988; 0.9831 0.2435 0.7483; 0.0120 0.5089 0.5043; 0.9834 0.7383 0.2517; 0.2648 0.2375 0.4980; 0.2646 0.7478 0.5021; 0.4831 0.2379 0.2402; 0.4843 0.2391 0.7497; 0.5138 0.5017 0.0006; 0.4870 0.7452 0.2495; 0.7361 0.0160 0.7467; 0.7667 0.2445 0.0007; 0.7700 0.2415 0.4977; 0.7653 0.7373 0.9988", "Zr": "0.9837 0.2445 0.2497; 0.0141 0.5079 0.9976; 0.9826 0.7428 0.7443; 0.2368 0.0091 0.2526; 0.2313 0.0147 0.7467; 0.2647 0.2374 0.9933; 0.2330 0.5113 0.7499; 0.2656 0.7387 0.0048; 0.5191 0.0094 0.0001; 0.5150 0.0126 0.4947; 0.7358 0.0109 0.2504; 0.7341 0.5116 0.2493; 0.7398 0.5066 0.7535; 0.7657 0.7428 0.4985", "O": "0.1346 0.1454 0.1274; 0.1167 0.1487 0.3768; 0.1287 0.1499 0.6230; 0.1198 0.1515 0.8704; 0.0651 0.4085 0.1754; 0.1742 0.4078 0.4450; 0.0665 0.4140 0.6866; 0.1830 0.4098 0.9287; 0.1254 0.6517 0.1236; 0.1130 0.6487 0.3813; 0.1307 0.6478 0.6239; 0.1155 0.6449 0.8735; 0.0720 0.9091 0.1987; 0.1839 0.9174 0.4372; 0.0631 0.9156 0.6808; 0.1871 0.9056 0.9230; 0.3840 0.1018 0.1226; 0.3674 0.1081 0.3716; 0.3816 0.1133 0.6214; 0.3688 0.1040 0.8701; 0.3223 0.3341 0.1603; 0.4132 0.3461 0.4004; 0.3282 0.3504 0.6632; 0.4337 0.3387 0.9237; 0.3927 0.6128 0.1247; 0.3669 0.6235 0.3775; 0.3725 0.6143 0.6299; 0.3644 0.6024 0.8818; 0.3159 0.8391 0.1860; 0.4361 0.8469 0.4305; 0.3135 0.8518 0.6716; 0.4318 0.8434 0.9463; 0.6326 0.1453 0.1214; 0.6161 0.1505 0.3715; 0.6333 0.1568 0.6223; 0.6177 0.1460 0.8737; 0.5660 0.4101 0.1790; 0.6826 0.4052 0.4241; 0.5731 0.4097 0.6991; 0.6835 0.4093 0.9346; 0.6336 0.6472 0.1273; 0.6218 0.6537 0.3739; 0.6410 0.6408 0.6269; 0.6214 0.6386 0.8844; 0.5724 0.9126 0.1819; 0.6847 0.9147 0.4287; 0.5692 0.9312 0.6765; 0.6808 0.9043 0.9197; 0.8780 0.1161 0.1312; 0.8673 0.1068 0.3769; 0.8834 0.1082 0.6248; 0.8602 0.1137 0.8711; 0.8166 0.3457 0.1748; 0.9323 0.3449 0.4268; 0.8210 0.3440 0.6708; 0.9327 0.3417 0.9255; 0.8820 0.6092 0.1261; 0.8674 0.6067 0.3755; 0.8843 0.6094 0.6262; 0.8662 0.6037 0.8759; 0.8264 0.8505 0.1658; 0.9332 0.8431 0.4283; 0.8134 0.8448 0.6759; 0.9281 0.8314 0.9202"}}, "notes_on_the_results": {"doubts": ["The cell that is listed as tetragonal is so only on average. It has distorted with the cell's own period, and only 61% of the Hf and Zr that could have eight bonds keep them. An undistorted tetragonal phase would lie higher."]}, "run_times": ["one phase's search with PET-MAD, and its r²SCAN+rVV10 relaxations in our DFT code, 5 runs (96 atoms): 194 to 354 s each on 4 vCPUs (AMD EPYC).", "one phase's search with PET-MAD, and its r²SCAN+rVV10 relaxations in our DFT code, 5 runs (96 atoms): 190 to 460 s each on 8 vCPUs (AMD EPYC, Intel Xeon).", "tighter r²SCAN+rVV10 relaxations of the phases in our DFT code, 5 runs (96 atoms): 68 to 155 s each on 8 vCPUs (AMD EPYC 9755, Intel Xeon).", "one phase's r²SCAN+rVV10 relaxations in our DFT code as a clamped film, with starts and steps from PET-MAD, 5 runs (96 atoms): 229 to 851 s each on 8 vCPUs (AMD EPYC 9755, Intel Xeon).", "r²SCAN+rVV10 single points in our DFT code, with a search for lower electronic states and Bader charges (96 atoms): 2,358 s on 8 vCPUs (AMD EPYC 9755).", "the phases, bands and saddle relaxed again in r²SCAN, in our DFT code, with steps from PET-MAD (96 atoms): 2,155 s on 8 vCPUs (AMD EPYC 9755).", "tighter r²SCAN relaxations of the phases in our DFT code (96 atoms): 272 s on 8 vCPUs (AMD EPYC 9755).", "r²SCAN single points in our DFT code, with a search for lower electronic states (96 atoms): 974 s on 8 vCPUs (AMD EPYC 9755).", "the phases, bands and saddle relaxed again in PBEsol, in our DFT code, with steps from PET-MAD (96 atoms): 1,568 s on 8 vCPUs (AMD EPYC 9755).", "tighter PBEsol relaxations of the phases in our DFT code (96 atoms): 175 s on 8 vCPUs (AMD EPYC 9755).", "PBEsol single points in our DFT code, with a search for lower electronic states (96 atoms): 543 s on 8 vCPUs (AMD EPYC 9755).", "the phases, bands and saddle relaxed again in LDA, in our DFT code, with steps from PET-MAD (96 atoms): 2,574 s on 8 vCPUs (AMD EPYC 9755).", "tighter LDA relaxations of the phases in our DFT code (96 atoms): 162 s on 8 vCPUs (AMD EPYC 9755).", "LDA single points in our DFT code, with a search for lower electronic states (96 atoms): 439 s on 8 vCPUs (AMD EPYC 9755).", "HSE06 single points in our DFT code, with a search for lower electronic states (96 atoms): 98 s on one H100."]}